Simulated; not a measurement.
{"formula": "Cr4Fe", "space_group": "C2/m", "property": "altermagnetism and spin splitting", "method": {"name": "r²SCAN", "program": "dft", "known_error": "Its classing of a given order agreed with a second analysis for all 137 antiferromagnets in our tests, so it is as sure as the calculated order and structure."}, "notes": ["The remaining notes are on the crystal's structure and ground state.", "r²SCAN puts the magnetic metals Cr, Fe and Co too low in energy beside many of their compounds, so one that has been made can seem unstable, most of all where that element is among its competing phases.", "r²SCAN can give a metal moments that are too large, or that the real one lacks, and can choose the wrong order."], "structure": {"cell": {"a": 12.041, "b": 4.139, "c": 2.52, "beta": 98}, "sites": [["Cr", "4i", 0.1982, 0, 0.7962], ["Cr", "4i", 0.4016, 0, 0.5877], ["Fe", "2a", 0, 0, 0]], "relaxed_in": "r²SCAN", "starting_structure": "a calculated one from the Alexandria database"}, "values": {"is_altermagnet": false, "largest_spin_moment_within_a_sphere_μB": 2.41}, "ground_state": {"method": "r²SCAN", "program": "dft", "energy_above_hull_meV_per_atom": 157, "magnetic_order": "antiferromagnetic"}, "notes_on_the_results": {"notes": ["In the calculated order, spins are opposed in all of the Cr2–Cr2 pairs at 2.47 Å and in all of the Cr1–Fe pairs at 2.51 Å. An element's sites are numbered as they come in the structure. The real crystal's pattern can be another.", "It isn't an altermagnet, since a translation takes one spin's atoms to the other's, which makes the two spins' bands the same at every k-point. None of the orders that were searched is one."]}}